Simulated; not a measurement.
{"material": "amorphous Si₂₉Ge₈Se₆₃", "family": "selector and phase-change alloys", "design": {"base": "Se", "second": "Ge", "second_percent": 8, "third": "Si", "third_percent": 29, "fourth": null, "fourth_percent": 0}, "nominal_atomic_percent": {"Ge": 8.0, "Se": 63.0, "Si": 29.0}, "method": "One cell of this glass, which learned potentials quenched from the melt and DFT then relaxed. One cell's values scatter about the glass's. The melts were cooled under a load, which was chosen to bring six trial glasses near their measured densities. So fast a quench leaves more disorder than a real glass has, and the composition may really crystallise or unmix. VASP then calculated the cells in r²SCAN+rVV10 at one k-point, without spin. A cell counts as relaxed if no force is over 0.15 eV/Å. A learned potential proposes how the ions follow a strain or a field, and directions in which it slides are pinned. That can leave one cell's modulus a fifth too high. The moduli are Voigt's averages, an upper bound. Neighbours are counted within 0.4 Å of the sum of their covalent radii but not across four-membered rings, and their means are over the atoms. The mean bond length averages each kind of bond's median. The formation energy is from the elements' crystals and molecules, whose runs had their own cutoff and k-meshes, with no correction. The electrons' responses are plain r²SCAN's. The spectrum is of independent electrons on a finer mesh, with the empty bands raised by HSE06's shift. Tauc's line is fitted where α is 100,000 to 400,000 per cm. The index is at 1550 nm, from that spectrum alone. The index leaves out the defects' absorption, below the Tauc gap or under 0.25 eV in r²SCAN. A nearly gapless cell's index can be a fifth from the others'.", "check_against_measurements": {"summary": "Against measurements on chalcogenide films and glasses, this method's mean error, and its root-mean-square error in a change, were: density 3% low and 4% (32 cases, and 1 with no value); Young's modulus 14% low and 20% (32 cases); index 7% high and 11% (18 cases); dielectric constant κ 4% high and 24% (8 cases, and 2 with no value); Tauc gap 22% low and 29% (27 cases). Over amorphous materials of all sorts, they were 1% high and 2% for 50 bond lengths, and 1% high and 13% for 53 coordination numbers. Between like materials the Tauc gap did no better than predicting no change. There were too few cases to judge dielectric constant κ. No formation energy or thermal conductivity was compared.", "properties": {"density": {"bar": "met", "least_change_taken_as_resolved": "10%"}, "Young's modulus": {"bar": "missed, with an error in a change of 20%, against a bar of 13% and 44% for predicting no change", "least_change_taken_as_resolved": "22%"}, "refractive index": {"bar": "missed, with an error in a change of 11%, against a bar of 3.5% and 22% for predicting no change", "least_change_taken_as_resolved": "13%"}, "mean bond length": {"bar": "missed, with an error in a change of 2.7% among films, against a bar of 2% and 22% for predicting no change", "least_change_taken_as_resolved": "4%"}, "mean coordination number": {"bar": "missed, with an error in a change of 13% (15% among films), against a bar of 10% and 69% for predicting no change", "least_change_taken_as_resolved": "17%"}}, "failed": {"Tauc gap, between like materials": "an error in a change of 29%, against a bar of 9% and 24% for predicting no change"}}, "atoms_in_the_cell": {"Ge": 8, "Se": 63, "Si": 29}, "density_g_per_cm3": 3.464, "youngs_modulus_gpa": 13.376, "mean_coordination": 2.72, "mean_bond_length_angstrom": 2.327, "formation_energy_ev_per_atom": -0.346, "static_dielectric_constant": 6.955, "refractive_index": 2.225, "tauc_gap_ev": 2.318, "bulk_modulus_gpa": 9.383, "shear_modulus_gpa": 5.298, "electronic_dielectric_constant": 4.93, "hse06_gap_between_levels_at_gamma_ev": 2.019, "failures": [], "structure_from_the_learned_potential": {"cubic_cell_side_angstrom": 14.587, "positions_angstrom": {"Ge": [[10.916, 12.906, 10.105], [10.759, 3.671, 3.236], [1.28, 11.339, 4.278], [0.03, 0.509, 9.787], [8.141, 14.325, 6.816], [1.83, 9.447, 7.885], [13.338, 3.789, 14.438], [4.154, 1.266, 10.721]], "Se": [[11.199, 1.885, 1.681], [1.442, 7.147, 6.461], [10.852, 6.357, 0.25], [9.964, 6.959, 4.071], [7.057, 11.179, 13.374], [6.332, 7.148, 2.035], [8.149, 8.931, 6.788], [9.429, 2.178, 11.998], [12.974, 1.698, 10.991], [1.38, 9.024, 13.875], [6.915, 5.582, 7.774], [13.806, 13.558, 2.244], [7.161, 4.239, 4.36], [5.626, 5.625, 11.266], [4.679, 0.135, 3.654], [3.611, 5.969, 14.207], [10.122, 3.734, 6.886], [6.263, 11.928, 2.372], [14.138, 10.222, 7.145], [6.769, 11.494, 8.726], [4.791, 8.264, 8.527], [12.466, 0.567, 5.038], [10.389, 12.837, 2.737], [11.163, 13.815, 13.536], [14.356, 1.473, 14.528], [12.866, 9.626, 0.787], [10.534, 10.852, 8.866], [4.666, 9.119, 12.246], [3.436, 3.274, 9.49], [3.96, 4.336, 2.941], [2.181, 11.144, 10.636], [1.148, 1.941, 3.396], [6.808, 3.799, 0.514], [12.829, 4.431, 4.121], [0.511, 1.648, 7.8], [7.922, 8.371, 10.457], [13.54, 8.173, 3.909], [9.063, 12.33, 5.738], [3.221, 10.374, 5.677], [8.038, 14.487, 0.351], [4.416, 13.701, 14.502], [9.329, 5.031, 10.255], [13.362, 9.633, 11.241], [7.181, 2.19, 8.996], [0.685, 4.217, 12.282], [4.808, 6.934, 5.423], [8.045, 13.666, 11.145], [3.252, 2.518, 14.518], [12.31, 6.897, 6.938], [1.424, 13.683, 5.468], [14.359, 12.347, 13.214], [1.685, 0.456, 11.542], [8.744, 0.892, 4.69], [9.21, 9.457, 1.737], [3.724, 14.343, 8.74], [10.333, 0.314, 8.55], [3.62, 2.417, 6.036], [13.816, 12.861, 9.314], [2.69, 7.919, 2.79], [2.378, 11.828, 2.102], [10.163, 9.627, 12.93], [2.162, 7.28, 10.625], [0.436, 4.935, 1.246]], "Si": [[8.793, 1.015, 10.086], [14.568, 11.576, 11.084], [11.855, 0.021, 2.906], [1.931, 4.402, 14.254], [9.813, 5.629, 2.203], [8.447, 4.039, 8.391], [6.865, 9.226, 8.635], [4.471, 6.529, 3.204], [10.819, 8.66, 0.309], [0.155, 1.969, 12.426], [8.701, 11.042, 7.518], [14.487, 0.163, 4.038], [12.126, 6.527, 4.682], [2.823, 1.688, 8.042], [6.39, 12.727, 0.273], [9.176, 0.106, 12.845], [4.231, 13.054, 2.156], [7.391, 6.212, 9.928], [4.562, 4.199, 0.736], [9.837, 12.917, 0.568], [9.016, 10.81, 14.494], [13.996, 10.08, 13.418], [2.431, 9.197, 11.87], [4.453, 7.497, 10.669], [2.759, 0.881, 4.594], [9.103, 3.096, 4.908], [2.973, 8.186, 5.023], [7.492, 5.172, 2.253], [13.967, 8.231, 6.141]]}}, "structure_relaxed_by_dft": {"cubic_cell_side_angstrom": 14.509, "positions_angstrom": {"Ge": [[10.219, 12.089, 9.786], [10.847, 3.749, 3.374], [1.43, 11.227, 4.011], [13.931, 0.795, 8.962], [7.818, 0.027, 6.785], [1.946, 10.168, 7.785], [13.564, 4.925, 13.456], [3.07, 14.162, 10.913]], "Se": [[10.954, 1.992, 1.763], [1.5, 7.606, 6.797], [9.806, 6.023, 0.066], [10.056, 7.078, 3.96], [7.36, 11.139, 13.093], [6.346, 6.958, 2.251], [7.673, 9.109, 6.389], [9.596, 2.27, 11.992], [12.879, 2.882, 9.969], [1.502, 8.551, 14.116], [7.298, 5.895, 7.789], [14.076, 14.289, 1.832], [7.234, 4.181, 4.791], [5.953, 6.017, 11.336], [4.779, 0.165, 3.234], [3.881, 5.664, 14.228], [10.465, 3.915, 7.034], [6.198, 11.607, 2.121], [14.149, 10.694, 6.95], [6.98, 11.708, 8.698], [4.827, 8.528, 8.624], [12.604, 0.594, 4.934], [10.872, 12.725, 2.576], [11.037, 13.693, 13.167], [13.037, 2.466, 13.68], [12.78, 7.884, 0.808], [10.569, 11.178, 7.527], [4.534, 9.438, 12.336], [4.029, 1.718, 9.979], [3.998, 4.222, 3.227], [1.501, 10.974, 11.003], [1.524, 2.187, 3.905], [6.825, 3.443, 0.981], [12.96, 4.633, 4.078], [1.073, 2.254, 7.733], [8.223, 8.743, 10.191], [13.665, 8.387, 3.917], [7.9, 12.586, 5.219], [3.444, 10.497, 5.463], [8.165, 14.312, 0.504], [4.599, 13.561, 14.127], [9.584, 5.309, 10.391], [13.332, 8.546, 11.498], [7.322, 2.595, 8.959], [1.214, 4.146, 11.954], [4.749, 6.848, 5.651], [7.436, 14.139, 11.329], [3.238, 2.283, 0.188], [12.294, 7.249, 6.892], [1.513, 13.521, 5.226], [13.503, 11.31, 13.704], [0.481, 0.326, 11.319], [9.09, 0.988, 4.915], [9.249, 9.377, 1.732], [2.52, 13.354, 8.6], [10.056, 0.051, 8.739], [4.393, 1.324, 6.379], [12.827, 12.207, 9.958], [2.667, 7.768, 2.974], [2.38, 11.829, 1.8], [10.335, 9.408, 12.903], [2.365, 7.224, 10.701], [0.5, 4.922, 0.999]], "Si": [[8.679, 1.183, 10.144], [13.729, 10.845, 11.442], [12.014, 0.225, 2.754], [2.083, 4.203, 14.119], [9.674, 5.52, 2.313], [8.765, 4.313, 8.494], [6.9, 9.457, 8.485], [4.474, 6.422, 3.429], [10.573, 8.17, 0.29], [14.128, 2.374, 11.753], [8.4, 11.233, 6.899], [0.137, 0.405, 3.929], [12.235, 6.721, 4.651], [2.897, 1.054, 8.151], [6.53, 12.563, 0.115], [9.034, 0.253, 12.811], [4.298, 12.93, 1.846], [7.701, 6.545, 9.943], [4.582, 3.924, 1.016], [10.02, 12.799, 0.491], [9.184, 10.69, 14.379], [13.837, 9.061, 13.675], [2.297, 9.087, 12.042], [4.585, 7.766, 10.775], [3.082, 0.689, 4.664], [9.318, 3.201, 5.163], [3.042, 8.254, 5.165], [7.429, 4.956, 2.631], [13.981, 8.611, 6.155]]}}, "run_times": ["melt and quench on a learned NEP in LAMMPS, and an anneal on PET-MAD-S 1.6, 6 runs (100 atoms): 942 to 972 s each on 4 vCPUs (AMD EPYC).", "r²SCAN+rVV10 relaxation in VASP, 6 runs (100 atoms): 498 to 2,041 s each on 16 vCPUs (AMD EPYC, Intel Xeon).", "r²SCAN response to a field in VASP, 4 runs (100 atoms): 1,126 to 1,558 s each on 16 vCPUs (AMD EPYC, Intel Xeon).", "r²SCAN+rVV10 force constants in VASP, 4 runs (100 atoms): 543 to 1,354 s each on 16 vCPUs (AMD EPYC).", "r²SCAN+rVV10 elastic constants in VASP, 6 runs (100 atoms): 1,027 to 1,638 s each on 16 vCPUs (AMD EPYC, Intel Xeon).", "HSE06 levels in VASP, 4 runs (100 atoms): 160 to 232 s each on 16 vCPUs (AMD EPYC, Intel Xeon).", "r²SCAN optical spectrum in VASP, 4 runs (100 atoms): 464 to 737 s each on 16 vCPUs (AMD EPYC, Intel Xeon)."]}